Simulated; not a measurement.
{"series": "added Cl, on bare Fe(110)", "what_changes": "the coverage", "about": "These values are gathered from the members' own records, and the series may have further members that aren't given here. A pair of members is compared in the methods that have both. The methods disagree on it if two put it in opposite orders, each by more than any stated margin, and it's otherwise too close to tell if one is within that margin. Signs are counted likewise. A percentage is null where the mean size is within the margin. Agreement between methods doesn't show that they're right.", "quantities": [{"quantity": "the mean energy of 1/2 Cl₂(g) → Cl(surface), in eV", "methods_and_checks": ["r²SCAN+rVV10, on the lowest structures that a search on learned potentials and DFT's relaxations found. A mean or a change counts from the starting surface. The cell keeps the untreated lattice, so a modified layer can be strained. Energies have no zero-point, thermal or spin–orbit terms, and none is a barrier. Against measurements, r²SCAN+rVV10 overbound atoms on metals by a mean 12% of their bonds (28% for halogens), where RPBE erred by 5%, and its shifts of levels were off by 38%. Both missed our marks."], "members": [{"member": "1.4 per nm², or 1/12 for each (1×1) cell of the unreconstructed face", "note": "The added atoms lie on the surface, and break none of its back bonds.", "r²SCAN+rVV10": -3.19, "RPBE": -2.31, "rev-vdW-DF2": -2.76}, {"member": "4.3 per nm², or 1/4 for each (1×1) cell of the unreconstructed face", "note": "The added atoms lie on the surface, and break none of its back bonds.", "r²SCAN+rVV10": -3.23, "RPBE": -2.36, "rev-vdW-DF2": -2.81}, {"member": "5.8 per nm², or 1/3 for each (1×1) cell of the unreconstructed face", "note": "The added atoms lie on the surface, and break none of its back bonds.", "r²SCAN+rVV10": -3.19, "RPBE": -2.32, "rev-vdW-DF2": -2.78}, {"member": "8.7 per nm², or 1/2 for each (1×1) cell of the unreconstructed face", "note": "The added atoms lie on the surface, and break none of its back bonds.", "r²SCAN+rVV10": -2.9, "RPBE": -1.97, "rev-vdW-DF2": -2.46}, {"member": "13.0 per nm², or 3/4 for each (1×1) cell of the unreconstructed face", "note": "Back bonds broken in the cell: 6. Added atoms that lie beneath a neighbour: 2. Atoms other than H, N, O, S and halogens that lie over 1.2 Å from the starting places that they best match: 1 Fe (up to 4.6 Å; 1 lifted by over 1.5 Å, and at most 3.9).", "r²SCAN+rVV10": -2.35, "RPBE": -1.54, "rev-vdW-DF2": -1.94}, {"member": "17.4 per nm², or 1 for each (1×1) cell of the unreconstructed face", "note": "Back bonds broken in the cell: 18. Added atoms that lie beneath a neighbour: 3. Atoms other than H, N, O, S and halogens that lie over 1.2 Å from the starting places that they best match: 3 Fe (up to 5.8 Å; 3 lifted by over 1.5 Å, and at most 5.0). DFT also reached a lower structure, which doesn't count, as Fe₂Cl₅ had come off it. The lowest that doesn't count lies 0.46 eV a cell below this one (2% of the first reaction's size). Its own record lists a doubt.", "r²SCAN+rVV10": -2.12, "RPBE": -1.35, "rev-vdW-DF2": -1.66}], "agreement": {"margin": 0.03, "RPBE against r²SCAN+rVV10": {"on_each_member's_sign": {"agree": 6, "disagree": 0}, "on_each_pair's_order": {"agree": 14, "disagree": 0, "too_close_to_tell": 1}, "mean_difference": 0.855, "mean_absolute_difference_as_percent_of_the_mean_size": 30.2, "mean_absolute_difference_in_changes_between_members_as_percent_of_their_mean_size": 12.1}, "rev-vdW-DF2 against r²SCAN+rVV10": {"on_each_member's_sign": {"agree": 6, "disagree": 0}, "on_each_pair's_order": {"agree": 13, "disagree": 0, "too_close_to_tell": 2}, "mean_difference": 0.428, "mean_absolute_difference_as_percent_of_the_mean_size": 15.1, "mean_absolute_difference_in_changes_between_members_as_percent_of_their_mean_size": 4.2}}}, {"quantity": "the change of the work function, in eV", "methods_and_checks": [{"for": ["1.4 per nm², or 1/12 for each (1×1) cell of the unreconstructed face", "4.3 per nm², or 1/4 for each (1×1) cell of the unreconstructed face", "5.8 per nm², or 1/3 for each (1×1) cell of the unreconstructed face", "8.7 per nm², or 1/2 for each (1×1) cell of the unreconstructed face"], "about": "r²SCAN+rVV10, on the lowest structures that a search on learned potentials and DFT's relaxations found. A mean or a change counts from the starting surface. The cell keeps the untreated lattice, so a modified layer can be strained. Energies have no zero-point, thermal or spin–orbit terms, and none is a barrier. Against measurements, r²SCAN+rVV10 overbound atoms on metals by a mean 12% of their bonds (28% for halogens), where RPBE erred by 5%, and its shifts of levels were off by 38%. Both missed our marks."}, {"for": ["13.0 per nm², or 3/4 for each (1×1) cell of the unreconstructed face", "17.4 per nm², or 1 for each (1×1) cell of the unreconstructed face"], "about": "r²SCAN+rVV10, on the lowest structures that a search on learned potentials and DFT's relaxations found. A mean or a change counts from the starting surface. The cell keeps the untreated lattice, so a modified layer can be strained. Energies have no zero-point, thermal or spin–orbit terms, and none is a barrier. Against measurements, r²SCAN+rVV10 overbound atoms on metals by a mean 12% of their bonds (28% for halogens), where RPBE erred by 5%, and its shifts of levels were off by 38%. Both missed our marks. A rebuilt layer's shift of levels depends on the structure that its search ended in, which all the methods share. In 76 such layers a second search moved it by a mean 22% (0.24 eV) in r²SCAN+rVV10, and by up to 2 eV, with a change of sign. It moved 78 plain overlayers' shifts by a mean 4%, and seven of those by 0.05 to 0.5 eV."}], "members": [{"member": "1.4 per nm², or 1/12 for each (1×1) cell of the unreconstructed face", "r²SCAN+rVV10": -0.09, "RPBE": -0.02, "rev-vdW-DF2": -0.04}, {"member": "4.3 per nm², or 1/4 for each (1×1) cell of the unreconstructed face", "r²SCAN+rVV10": -0.25, "RPBE": -0.09, "rev-vdW-DF2": -0.16}, {"member": "5.8 per nm², or 1/3 for each (1×1) cell of the unreconstructed face", "r²SCAN+rVV10": -0.32, "RPBE": -0.04, "rev-vdW-DF2": -0.12}, {"member": "8.7 per nm², or 1/2 for each (1×1) cell of the unreconstructed face", "r²SCAN+rVV10": 0.05, "RPBE": 0.35, "rev-vdW-DF2": 0.29}, {"member": "13.0 per nm², or 3/4 for each (1×1) cell of the unreconstructed face", "r²SCAN+rVV10": 1.34, "RPBE": 1.51, "rev-vdW-DF2": 1.34}, {"member": "17.4 per nm², or 1 for each (1×1) cell of the unreconstructed face", "note": "Its own record lists a doubt.", "r²SCAN+rVV10": 0.5, "RPBE": 0.7, "rev-vdW-DF2": 0.59}], "agreement": {"margin": 0.03, "RPBE against r²SCAN+rVV10": {"on_each_member's_sign": {"agree": 5, "disagree": 0, "too_close_to_tell": 1}, "on_each_pair's_order": {"agree": 13, "disagree": 1, "too_close_to_tell": 1}, "mean_difference": 0.197, "mean_absolute_difference_as_percent_of_the_mean_size": 46.3, "mean_absolute_difference_in_changes_between_members_as_percent_of_their_mean_size": 14.4}, "rev-vdW-DF2 against r²SCAN+rVV10": {"on_each_member's_sign": {"agree": 6, "disagree": 0}, "on_each_pair's_order": {"agree": 14, "disagree": 1}, "mean_difference": 0.112, "mean_absolute_difference_as_percent_of_the_mean_size": 26.3, "mean_absolute_difference_in_changes_between_members_as_percent_of_their_mean_size": 15.4}}}, {"quantity": "the energy to take off Fe(g), in eV", "methods_and_checks": ["r²SCAN+rVV10. Each value is one local removal from the lowest structure that a search found, with ligands from within 5 Å. What stays behind was only relaxed, so a value is an upper bound, and can jump by several eV between members with the atom that was within reach and how well its hole heals. All the methods share those structures, so their agreement doesn't make such a jump a trend in etching. None has been checked against a measurement. The cell keeps the untreated lattice, so a modified layer can be strained. Energies have no zero-point, thermal or spin–orbit terms, and none is a barrier."], "members": [{"member": "1.4 per nm², or 1/12 for each (1×1) cell of the unreconstructed face", "note": "Bonds cut: 6 Fe–Fe and 1 Fe–Cl.", "r²SCAN+rVV10": 5.42, "RPBE": 4.84, "rev-vdW-DF2": 5.82}, {"member": "4.3 per nm², or 1/4 for each (1×1) cell of the unreconstructed face", "note": "Bonds cut: 6 Fe–Fe and 1 Fe–Cl.", "r²SCAN+rVV10": 5.44, "RPBE": 4.75, "rev-vdW-DF2": 5.74}, {"member": "5.8 per nm², or 1/3 for each (1×1) cell of the unreconstructed face", "note": "Bonds cut: 6 Fe–Fe and 2 Fe–Cl.", "r²SCAN+rVV10": 5.52, "RPBE": 4.75, "rev-vdW-DF2": 5.79}, {"member": "8.7 per nm², or 1/2 for each (1×1) cell of the unreconstructed face", "note": "Bonds cut: 6 Fe–Fe and 1 Fe–Cl.", "r²SCAN+rVV10": 5.42, "RPBE": 4.63, "rev-vdW-DF2": 5.57}, {"member": "17.4 per nm², or 1 for each (1×1) cell of the unreconstructed face", "note": "Bonds cut: 5 Fe–Cl. Its own record lists a doubt.", "RPBE": 3.36, "rev-vdW-DF2": 4.29}]}, {"quantity": "the energy to take off FeCl₂(g), in eV", "methods_and_checks": ["r²SCAN+rVV10. Each value is one local removal from the lowest structure that a search found, with ligands from within 5 Å. What stays behind was only relaxed, so a value is an upper bound, and can jump by several eV between members with the atom that was within reach and how well its hole heals. All the methods share those structures, so their agreement doesn't make such a jump a trend in etching. None has been checked against a measurement. The cell keeps the untreated lattice, so a modified layer can be strained. Energies have no zero-point, thermal or spin–orbit terms, and none is a barrier."], "members": [{"member": "4.3 per nm², or 1/4 for each (1×1) cell of the unreconstructed face", "note": "Bonds cut: 6 Fe–Fe and 7 Fe–Cl. It had 1 of its 2 ligands, and took 1 from other atoms.", "r²SCAN+rVV10": 5.77, "RPBE": 4.11, "rev-vdW-DF2": 5.91}, {"member": "5.8 per nm², or 1/3 for each (1×1) cell of the unreconstructed face", "note": "Bonds cut: 6 Fe–Fe and 6 Fe–Cl. It had 2 of its 2 ligands already.", "r²SCAN+rVV10": 5.77, "RPBE": 4.03, "rev-vdW-DF2": 5.88}, {"member": "8.7 per nm², or 1/2 for each (1×1) cell of the unreconstructed face", "note": "Bonds cut: 6 Fe–Fe and 5 Fe–Cl. It had 1 of its 2 ligands, and took 1 from other atoms.", "r²SCAN+rVV10": 4.06, "RPBE": 2.0, "rev-vdW-DF2": 4.01}, {"member": "13.0 per nm², or 3/4 for each (1×1) cell of the unreconstructed face", "note": "Bonds cut: 2 Fe–Cl. It had 2 of its 2 ligands already.", "r²SCAN+rVV10": 1.13, "RPBE": 0.41, "rev-vdW-DF2": 1.25}, {"member": "17.4 per nm², or 1 for each (1×1) cell of the unreconstructed face", "note": "Bonds cut: 5 Fe–Cl. It had 2 of its 2 ligands already. Its own record lists a doubt.", "RPBE": 0.41, "rev-vdW-DF2": 1.95}]}, {"quantity": "the energy to take off FeCl₃(g), in eV", "methods_and_checks": ["r²SCAN+rVV10. Each value is one local removal from the lowest structure that a search found, with ligands from within 5 Å. What stays behind was only relaxed, so a value is an upper bound, and can jump by several eV between members with the atom that was within reach and how well its hole heals. All the methods share those structures, so their agreement doesn't make such a jump a trend in etching. None has been checked against a measurement. The cell keeps the untreated lattice, so a modified layer can be strained. Energies have no zero-point, thermal or spin–orbit terms, and none is a barrier."], "members": [{"member": "4.3 per nm², or 1/4 for each (1×1) cell of the unreconstructed face", "note": "Bonds cut: 6 Fe–Fe and 11 Fe–Cl. It had 1 of its 3 ligands, and took 2 from other atoms.", "r²SCAN+rVV10": 7.23, "RPBE": 5.1, "rev-vdW-DF2": 7.17}, {"member": "5.8 per nm², or 1/3 for each (1×1) cell of the unreconstructed face", "note": "Bonds cut: 6 Fe–Fe and 10 Fe–Cl. It had 2 of its 3 ligands, and took 1 from other atoms. With the rest in its lowest known form it would be 7.04 eV in r²SCAN+rVV10.", "r²SCAN+rVV10": 7.2, "RPBE": 5.0, "rev-vdW-DF2": 7.12}, {"member": "8.7 per nm², or 1/2 for each (1×1) cell of the unreconstructed face", "note": "Bonds cut: 6 Fe–Fe and 8 Fe–Cl. It had 1 of its 3 ligands, and took 2 from other atoms. With the rest in its lowest known form it would be 5.23 eV in r²SCAN+rVV10.", "r²SCAN+rVV10": 5.39, "RPBE": 2.75, "rev-vdW-DF2": 5.07}, {"member": "13.0 per nm², or 3/4 for each (1×1) cell of the unreconstructed face", "note": "Bonds cut: 5 Fe–Cl. It had 3 of its 3 ligands, but by the net change it left 1 of those behind, and took 1 from other atoms. With the rest in its lowest known form it would be 1.15 eV in r²SCAN+rVV10.", "r²SCAN+rVV10": 1.3, "RPBE": -0.12, "rev-vdW-DF2": 1.12}, {"member": "17.4 per nm², or 1 for each (1×1) cell of the unreconstructed face", "note": "Bonds cut: 4 Fe–Cl. It had 3 of its 3 ligands already. Its own record lists a doubt.", "RPBE": 0.64, "rev-vdW-DF2": 2.05}]}]}